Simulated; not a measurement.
{"formula": "HfZr9Zn2", "space_group": "P4/mmm", "property": "optical response and colour of a metal", "method": {"name": "r²SCAN", "program": "dft", "known_error": "In our tests on 21 metals, its reflectance near 633 nm missed the measured one by 4 percentage points in the median, but by 19 to 28 in copper, TiN and AuAl₂, and in an earlier test by 38 in VN."}, "notes": ["The spectrum is that of independent particles, without local fields or spin–orbit coupling. The free electrons' damping isn't calculated, but taken as 0.1 eV. The transitions between bands are smeared by 0.1 eV, and their lifetimes, which would smooth peaks and dips, are left out.", "A reflectance is a flat surface's at normal incidence, and the colour is that of its mirror reflection in daylight. They and ε are means over polarisations. The film is free-standing and has that mean ε, and the sunlight is AM1.5G. The sphere is far smaller than the wavelength, and a value for a range is a mean over photon energy.", "The lowest plasmon is taken as the first energy at which ε₁ rises through zero with an ε₂ under 2, or under 5 if that zero is sharp. The strongest peak of energy loss can lie far higher. Over 8 eV ε₁ often grazes zero, so the plasmon can be many eV wide, and another zero could have counted. Its energy hasn't been tested against measurement."], "structure": {"cell": {"a": 4.415, "c": 13.193}, "sites": [["Hf", "1a", 0, 0, 0], ["Zr", "1c", 0.5, 0.5, 0], ["Zr", "2e", 0, 0.5, 0.5], ["Zr", "2h", 0.5, 0.5, 0.3406], ["Zr", "4i", 0, 0.5, 0.1728], ["Zn", "2g", 0, 0, 0.3391]], "relaxed_in": "r²SCAN", "starting_structure": "a calculated one from the Alexandria database"}, "values": {"unscreened_plasma_energy_of_free_electrons_eV": 2.76, "least_unscreened_plasma_energy_over_polarisations_eV": 2.28, "polarisation_of_plasmon_and_onset": "across c", "lowest_plasmon_eV": 16.39, "interband_onset_eV": null, "reflectance_percent": {"450 nm": 56, "550 nm": 59, "633 nm": 61, "650 nm": 62}, "permittivity_at_633_nm": {"ε1": -6.4, "ε2": 20}, "interband_ε2": {"0.5 eV": 98, "0.75 eV": 81, "1 eV": 58, "1.25 eV": 47, "1.5 eV": 35, "2 eV": 20, "3 eV": 14, "5 eV": 6.5}, "plasmonic_quality_−ε1/ε2_at_633_nm": 0.31, "colour_CIELAB": {"L*": 81, "a*": 0, "b*": 3, "C*": 3}, "sunlight_absorbed_by_an_opaque_piece_percent": 35, "daylight_through_a_10_nm_film_percent": 21, "width_of_hyperbolic_range_eV": 0.0, "absorption_of_a_small_sphere_in_water_um2_per_um3": {"400 to 700 nm": 15, "700 to 1350 nm": 3.6}, "mean_interband_ε2_from_800_to_2500_nm": 62}, "ground_state": {"method": "r²SCAN", "program": "dft", "energy_above_hull_meV_per_atom": 58, "magnetic_order": "none"}, "notes_on_the_results": {"notes": ["The free electrons' plasma energy is 2.76 eV (3.0 across c and 2.3 along c). The plasmon is given for light polarised across c, where the crystal conducts best. That polarisation's ε₁ first rises through zero at 0.43 eV, but with an ε₂ of 105 that is too damped to count as a plasmon. The lowest zero that is sharp, or has little loss, is the plasmon at 16.39 eV.", "For light polarised across c, the ε₂ of the transitions between bands is already over 1 at 0.3 eV, the lowest energy that is looked at, so no onset is given. A clear window, in which it stays under 1 just above the plasmon, is looked for only where the plasmon lies under 5 eV.", "The absorption of a small sphere of it in water has no strong, clear peak between 0.5 and 5 eV, but rises to 82 μm² per μm³ by 5 eV. The sphere's plasmon needs ε₁ near −3.5 and a small ε₂.", "From 0.3 eV, the lowest energy that is looked at, to 0.42 eV, ε₁ is negative for one polarisation and positive for another, and that is the widest of several such stretches. But to count as hyperbolic it has to be larger in size than ε₂ in both, and no such range is 0.05 eV wide. Within that stretch it comes nearest at 0.35 eV, where ε is −14 + 124i across c and 13 + 136i along c."]}, "run_times": {"this_property": ["r²SCAN single point with independent-particle optics (12 atoms, 256 k-points, 128-point k-mesh for the optics, 205 bands, k·p interpolation between the k-points): 3.1 min on 4 vCPUs (Intel Xeon)."]}}